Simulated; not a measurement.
{"film": "amorphous In–Ga–Zn oxide (In:Ga:Zn = 2:1:3)", "defect": "one added H", "method": "Plane-wave PAW DFT in VASP 6.6.1, with the potentials In_d, Ga_d_GW, Zn, O and H, at 450 eV, in a periodic amorphous cell of about 72 metal atoms, made self-consistent at the one k-point (¼, ¼, ¼). Each run begins with a rough one in PBEsol, which in a charged cell gives a BRMIX warning, as it starts from neutral atoms. Every run is a single point at a structure that r²SCAN relaxed in our DFT code, in a cell that a learned potential had quenched. A defect's structure is a minimum from a search about one site. It needn't be the lowest there, nor its charge the stable one. The cell has one defect for about 100 O, and a uniform background cancels any charge. Its O are matched to the perfect film's by the least movement, which also names any vacant site, and a distance from the defect is from the nearest of that site and its H. r²SCAN and LAK are meta-GGAs, and HSE06 is a screened hybrid. A quadrupole coupling, as NMR sees it, is C_Q = eQV_zz/h, where V_zz is the largest principal value in size of the electric field gradient at the nucleus, with the atoms at rest and no spin. η is that tensor's asymmetry, from 0 to 1, and near 1 the sign of C_Q means little. Q is 2.85783 for ²H, −25.58 for ¹⁷O, 772 for ¹¹⁵In, 107 for ⁷¹Ga and 122 for ⁶⁷Zn, in mb (Pyykkö, Mol. Phys. 116, 1328, 2018), the last good to 8%. The cores are frozen, so their polarisation is left out. The atoms described are any H, any hydroxyl's O, the nearest metal to any H on metal and, where electrons are trapped, the nearby metal or pair of metals whose spheres gain most s electrons in r²SCAN. Beside an H, those must also match the metals that hold the electrons in our DFT code. If that leaves no O or no metal, the most changed one is added, which is that within 4 Å whose 1s level the defect moves most, up or down. In, Ga and Zn count as bonded to O within 2.65, 2.35 and 2.5 Å, and to H within 2.45, 2.2 and 2.25, and H to O within 1.3.", "film's_making": "The film is modelled by 7 cubic, periodic and stoichiometric cells of 162 atoms, with no surface and no hydrogen of their own. A learned potential cooled each from a melt, at 10 K/ps from 1,900 to 700 K, at no pressure. 3 more of this film's cells were dropped for beginning to crystallise. r²SCAN relaxed the cells to zero pressure, though a cube keeps a shear stress of about 1 GPa, and aged them: it put a vacancy (neutral, and +2) or a proton at each O, or a hydride beside each metal atom, relaxed, undid that and relaxed again, and kept any form that was over 0.04 eV lower with no O–O or metal–metal bond. A wider search can still find lower ones. A sputtered or ALD film isn't made so, and its structure may differ.", "known_errors": "Against PySCF's r²SCAN with all electrons in 11 small molecules, the gradients at In, Ga and Zn were on average 10 to 12% too small with the usual potentials, and 2 to 4% with semicore ones, which free the next s and p shells. With either they were about 4% too small at O, and 3% too large at H. In four cells of amorphous InGaZnO₄, semicore potentials raised In's by 10%, Ga's by 9% and Zn's by 4%. No value here is corrected for that. In five defects' cells with the usual potentials, a cutoff of 600 eV or four k-points moved an element's in r²SCAN by under 1% on average. No larger cell was tried, and no second code has repeated a film.", "lab_check": "Against seven measured couplings of Zn, Ga and O in crystalline oxides and hydroxides, r²SCAN's median miss was 20%, which misses our bar of 15%, LAK's 20% and HSE06's 18%. r²SCAN's were 20 to 26% too small at three Ga, 43% at the one Zn, and up to 17% too large at three O. With semicore potentials, which we tried afterwards, its median miss was 18%. We found none at In or H, or in a film.", "series": "Quadrupole couplings: added H atoms in amorphous In–Ga–Zn oxide (In:Ga:Zn = 2:1:3)", "cell": {"name": "cell 3, site 74", "atoms_with_no_defect": "In24 Ga12 Zn36 O90", "side_Å": 12.69, "film's_density_g/cm³": 6.06}, "charge": "−1", "hydrogen_is": "a hydroxyl", "atoms_within_4_Å_of_the_defect_or_described_below,_by_their_numbers_in_this_cell,_xyz_in_Å": "H 162: 0.00 0.00 0.00; O 153: 0.06 0.83 0.50; O 110: -0.59 0.24 -2.14; Zn 52: -1.71 1.32 1.18; Zn 54: 1.84 0.79 1.47; In 21: 0.86 2.12 -1.35; Ga 25: -2.23 -0.33 -1.42; O 116: 1.23 -1.64 -1.72; O 114: -2.22 -1.59 -0.08; O 74: 2.54 -1.13 1.18; O 120: 2.80 1.06 -0.43; Zn 62: -1.03 -2.86 0.92; O 147: -3.01 0.98 -0.27; In 0: 3.05 -0.89 -1.14; O 73: 1.24 -0.15 3.25; O 138: -0.06 -2.53 2.56; In 8: -0.19 -1.53 -3.34; O 151: -1.31 2.91 -1.87; Ga 26: 1.76 -2.07 2.61; O 77: 0.97 3.65 0.12; Zn 61: -0.49 0.35 3.83; Ga 30: 1.16 -3.47 -1.58; Zn 68: 2.88 2.68 -3.04", "about_this_form": ["In r²SCAN this form's highest filled level lies over the conduction edge or within 0.3 eV of it, so in a larger cell the band may take its electrons.", "Its H is bonded as at charge +1, and metals nearby trap the two further electrons. Except in Ga-rich films with no In, such forms nearly always lie over their site's form at +1 in HSE06, even with the Fermi level at the conduction edge."], "nuclei": [{"nucleus": "²H of atom 162", "is": "a hydroxyl's H", "neighbours_(and_how_many_O_each_metal_has)": "nearest O at 0.970 and 2.23 Å; its O has Zn at 1.95 Å (4 O), Zn at 2.03 Å (5 O), In at 2.40 Å (5 O)", "C_Q_MHz": {"r²SCAN": 0.286, "LAK": 0.286, "HSE06": 0.288}, "η": {"r²SCAN": 0.05, "LAK": 0.06, "HSE06": 0.05}}, {"nucleus": "¹⁷O of atom 153", "is": "a hydroxyl's O", "neighbours_(and_how_many_O_each_metal_has)": "Zn at 1.95 Å (4 O), Zn at 2.03 Å (5 O), In at 2.40 Å (5 O); H at 0.970 Å", "from_the_defect_Å": 0.97, "in_the_perfect_film": "Zn at 1.86 Å (4 O), Zn at 1.90 Å (4 O), In at 2.09 Å (5 O)", "moved_from_there_Å": 0.24, "in_the_perfect_film_in_r²SCAN": {"C_Q_MHz": 3.76, "η": 0.56}, "C_Q_MHz": {"r²SCAN": -6.08, "LAK": -6.4, "HSE06": -6.11}, "η": {"r²SCAN": 0.58, "LAK": 0.52, "HSE06": 0.59}}, {"nucleus": "¹¹⁵In of atom 21", "is": "a metal with a share of the trapped electrons", "neighbours": "O at 2.12, 2.37, 2.39, 2.40 and 2.50 Å; nearest metal Zn at 2.70 Å", "from_the_defect_Å": 2.66, "in_the_perfect_film": "O at 2.09, 2.12, 2.12, 2.16 and 2.22 Å; nearest metal Zn at 3.14 Å", "moved_from_there_Å": 0.58, "s_electrons_gained_in_r²SCAN": 0.15, "in_the_perfect_film_in_r²SCAN": {"C_Q_MHz": 69, "η": 0.24}, "C_Q_MHz": {"r²SCAN": -219, "LAK": -229, "HSE06": -244}, "η": {"r²SCAN": 0.41, "LAK": 0.38, "HSE06": 0.38}}, {"nucleus": "⁶⁷Zn of atom 68", "is": "a metal with a share of the trapped electrons", "neighbours": "O at 2.00, 2.02 and 2.09 Å; nearest metal In at 2.70 Å", "from_the_defect_Å": 4.98, "in_the_perfect_film": "O at 1.94, 1.95, 2.01 and 2.14 Å; nearest metal Zn at 2.74 Å", "moved_from_there_Å": 0.28, "s_electrons_gained_in_r²SCAN": 0.06, "in_the_perfect_film_in_r²SCAN": {"C_Q_MHz": -20.9, "η": 0.85}, "C_Q_MHz": {"r²SCAN": 9.0, "LAK": 9.7, "HSE06": 9.9}, "η": {"r²SCAN": 0.52, "LAK": 0.67, "HSE06": 0.7}}], "other_atoms_within_4_Å": {"columns": "the atom (and its neighbours), its distance from the defect in Å, C_Q in MHz in the perfect film in r²SCAN, the same here in r²SCAN, LAK and HSE06, and η here in r²SCAN", "rows": ["O 110 (In3Ga) 2.23 3.53 2.70 -2.65 2.72 0.99", "Zn 52 (4 O) 2.46 25.1 19.1 19.5 19.3 0.27", "Zn 54 (5 O, was 4 O) 2.49 22.5 15.0 15.4 15.2 0.91", "Ga 25 (4 O) 2.67 -21.9 -23.7 -23.8 -24.4 0.77", "O 116 (In2Ga) 2.68 5.53 4.68 4.32 4.91 0.57", "O 114 (Ga2Zn) 2.73 5.51 5.59 5.34 5.73 0.22", "O 74 (In2GaZn) 3.02 2.95 2.95 2.82 3.11 0.55", "O 120 (In2Zn2, was In2Zn) 3.02 4.80 2.82 2.80 3.20 0.46", "Zn 62 (4 O) 3.18 24.7 23.2 23.7 23.4 0.30", "O 147 (InGa2Zn) 3.18 -1.83 -1.39 -1.30 -1.49 0.64", "In 0 (5 O) 3.37 -177 211 209 223 0.46", "O 73 (GaZn3) 3.48 -1.70 -1.78 -1.73 -1.80 0.56", "O 138 (Ga2Zn) 3.60 5.81 5.73 5.34 5.96 0.39", "In 8 (5 O) 3.68 195 -145 -142 -157 0.78", "O 151 (In3Ga, was In3) 3.70 2.31 -2.01 -1.84 -2.29 0.69", "Ga 26 (5 O) 3.77 -5.7 6.3 6.6 6.6 0.65", "O 77 (In2Zn) 3.78 4.93 5.03 4.65 5.19 0.29", "Zn 61 (4 O) 3.88 30.4 26.9 27.3 27.3 0.51", "Ga 30 (4 O) 3.99 -12.9 12.3 12.4 12.9 0.92"]}, "run_times": ["r²SCAN ground state, with core levels and field gradients, in VASP, 2 runs (162 to 163 atoms): 620 to 637 s each on 16 vCPUs (AMD EPYC, Intel Xeon).", "LAK ground state, with core levels and field gradients, in VASP (163 atoms): 612 s on 16 vCPUs (Intel Xeon).", "HSE06 ground state, with core levels and field gradients, in VASP (163 atoms): 2,596 s on 16 vCPUs (AMD EPYC)."]}